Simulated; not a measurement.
{"formula": "GeF3", "space_group": "R-3", "property": "electronic permittivity and Born charges", "method": {"name": "HSE06 perturbation theory, with the ions held, on the structure from r²SCAN", "program": "dft", "known_error": "In our tests of HSE06 on 19 crystals without moments, the electronic permittivity was typically 2% from the measured one, and at worst 35% too low."}, "notes": ["The indices and the reflectance, at normal incidence, hold well below the gap and above the vibrations, and the polarisability is by Clausius and Mossotti's relation. A single permittivity is a mean over directions, and the single index and the reflectance follow from the mean electronic permittivity. The principal indices are listed lowest first, and the birefringence is their spread.", "Tensors have x along a and y in the plane of a and b, and a Born tensor is that of the atom at its site's listed position, with a row for each direction of the field. An element's sites are numbered in the structure's order.", "The structure's stability wasn't tested in HSE06.", "The remaining notes are on the crystal's structure and ground state.", "The gap of a halide in r²SCAN is typically 25 to 35% too narrow, by our tests."], "structure": {"cell": {"a": 5.156, "c": 14.161}, "sites": [["Ge", "3a", 0, 0, 0], ["Ge", "3b", 0, 0, 0.5], ["F", "18f", 0.0084, 0.2897, 0.0738]], "relaxed_in": "r²SCAN", "starting_structure": "a calculated one from the Open Quantum Materials Database"}, "values": {"electronic_permittivity": 2.5, "refractive_index": 1.58, "principal_refractive_indices": [1.574, 1.574, 1.599], "birefringence": 0.025, "reflectance_below_the_gap": 0.051, "electronic_polarisability_Å3_per_formula_unit": 4.33, "electronic_permittivity_tensor": [[2.48, 0, 0], [0, 2.48, 0], [0, 0, 2.56]], "born_charges_e": [{"site": "Ge1", "mean": 4.19, "tensor": [[4.06, 0.69, 0], [-0.69, 4.06, 0], [0, 0, 4.45]]}, {"site": "Ge2", "mean": 3.28, "tensor": [[3.2, -0.25, 0], [0.25, 3.2, 0], [0, 0, 3.43]]}, {"site": "F", "mean": -1.24, "tensor": [[-0.73, -0.1, 0], [0.04, -1.69, -0.85], [-0.01, -0.84, -1.31]]}]}, "ground_state": {"method": "r²SCAN", "program": "dft", "energy_above_hull_meV_per_atom": 14, "magnetic_order": "none"}, "notes_on_the_results": {"notes": ["The remaining notes are on the crystal's structure and ground state.", "The crystal's relaxation began in space group P-1 with 8 atoms in the primitive cell, and ended within 0.03 Å of the higher symmetry of space group R-3."]}, "run_times": {"this_property": ["HSE06 single point (8 atoms, 3×3×3 k-mesh): 6 s on 16 vCPUs (Intel Xeon).", "HSE06 DFPT permittivity and Born charges with their ground state (8 atoms, 3×3×3 k-mesh, 4×4×4 k-mesh for the field's response in a reduced basis, 6×6×6 k-mesh for the sum of the electric susceptibility, 3×3×3 k-mesh for the exact exchange in that response): 13 min on 16 vCPUs (Intel Xeon).", "Together these used 3.5 vCPU-hours."]}}